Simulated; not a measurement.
{"formula": "BaScPd", "space_group": "P4/nmm", "property": "Bader charges", "method": {"name": "r²SCAN, with Bader's analysis of the density", "program": "our DFT code", "known_error": "In our tests on over 100 crystals, our DFT code's and VASP's mean charges of an element differed by 0.01 e in the median, and by about 0.3 e at most, in perchlorates, where our DFT code's match a calculation with all the electrons."}, "notes": ["A Bader charge is not an oxidation state: in a salt it's usually smaller, and in an alloy it also counts how the atoms share the space.", "Our own script averages the atoms' charges, and gives any maximum of the density on a bond between two like atoms of a non-metal or metalloid to those atoms.", "Electrons between the atoms, as in an electride, count as an atom's unless the density has a maximum there."], "values": {"mean_charges_e": {"Ba": 1.0, "Sc": 1.38, "Pd": -2.38}, "mean_basin_volumes_Å3": {"Ba": 40.0, "Sc": 13.6, "Pd": 45.5}}, "structure": {"origin_choice": 2, "cell": {"a": 4.524, "c": 9.68}, "sites": [["Ba", "2c", 0.25, 0.25, 0.3198], ["Sc", "2a", 0.75, 0.25, 0], ["Pd", "2c", 0.25, 0.25, 0.8429]], "relaxed_in": "r²SCAN", "starting_structure": "a calculated one from the Alexandria database"}, "ground_state": {"method": "r²SCAN", "program": "our DFT code", "energy_above_hull_meV_per_atom": 107, "magnetic_order": "none"}, "run_times": {"this_property": ["Our DFT code, r²SCAN single point with Bader charges (6 atoms, 432 k-points): 26 s on 4 vCPUs (Intel Xeon)."]}}